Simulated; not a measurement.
{"property": "core-level binding energies and their shifts (XPS)", "surface": "amorphous SiO₂ with 4.1 OH per nm²", "species": "What this step leaves on the surface.", "step": "Later ligand exchange, on amorphous SiO₂ with 4.1 OH per nm²: first AlEt₃ monomer binds at O–H and loses Et as C₂H₆; and in this step the grafted group loses Et as C₂H₆ to another O–H", "equation": "O–H* + O–AlEt₂* → (O)₂AlEt* + C₂H₆", "notation": "A star marks what is bound to the surface. The atoms before a grafted atom count the surface's hydrogens that its ligands have taken, and it may be bonded to more. Et is ethyl.", "molecules": ["AlEt₃, triethylaluminium", "C₂H₆, ethane"], "structure_from": "r²SCAN+rVV10 in our DFT code relaxed it, after a search with a learned potential. In that functional the step's energy is -0.65 eV, where a negative one is downhill. That doesn't show that the step occurs, and the product may have lower forms.", "series": ["Core levels after a step on several surfaces: first AlEt₃ monomer binds at X–H and loses Et as C₂H₆; and in this step the grafted group loses Et as C₂H₆ to another X–H, changing the surface", "Core levels after a step on amorphous SiO₂ with 4.1 OH per nm²: first MEt₃ binds at O–H and loses Et as C₂H₆; and in this step the grafted group loses Et as C₂H₆ to another O–H, changing the central atom M", "Core levels after a step on amorphous SiO₂ with 4.1 OH per nm²: first AlL₃ binds at O–H and loses L as HL; and in this step the grafted group loses L as HL to another O–H, changing the ligand L", "Core levels after a step on amorphous SiO₂ with 4.1 OH per nm²: AlEt₃ monomer loses one Et after another, the first as it arrives from the gas, changing the number of ligands already lost"], "slab": "The slab was cut from a glass that the learned potential PET-MAD-S 1.6 quenched from the melt, and that r²SCAN+rVV10 relaxed to zero stress. Its lower part is held, and the cut bonds there are capped with H or OH. That potential chose which silanols to condense, and annealed the top, and r²SCAN+rVV10 then chose among several forms. Here its cell has 60 O, 29 Si, 15 H, Al and 2 C in all, on 1.45 nm², which makes 0.69 of the added species per nm². This is one patch of 1.5 nm² of one glass, whose sites differ from each other and from other patches'. It has strained small rings, and hollows about 5 Å deep. The clean face is metastable, as a rearranged form of a slab of 101 atoms lies about 1.6 eV lower in r²SCAN+rVV10.", "definition": "A binding energy is the energy that takes one electron out of that atom's core shell, with the other electrons relaxed and the nuclei held, as in the main line of an X-ray photoelectron spectrum (XPS). It counts from the clean face's vacuum level, with the substrate's own lines held where they are on the clean face, as spectra are aligned in practice. A measured spectrum counts from the sample's Fermi level, and so lies several eV lower, so it's the distances between the lines here, the substrate's included, that compare with one. A shift is this line less the other, so that a positive one is a higher binding energy. Its initial-state part is the change in the depth of the shell's Kohn–Sham level without a hole, and its final-state part is the rest, which is negative where the hole is better screened. Satellites, multiplets and vibrations are left out.", "method": "Plane-wave PAW DFT in VASP 6.6.1, in r²SCAN, HSE06 and PBEsol, all on that one structure, with a cutoff of 450 eV, real-space projectors, Gaussian smearing of 0.05 eV, the Γ point, and the Coulomb kernel cut off across the vacuum. The PAW files are O, Si_GW, H, Al_GW and C. Each energy is the difference of two self-consistent total energies, with and without the hole (ΔSCF). The hole is spherical and has no spin, and the rest of the core is frozen. The runs have no spin. The electron leaves the slab. Our own classical correction turns the thin slab, with a hole in every cell, into a thick solid with one hole. It treats the hole as a charge in a layered dielectric (after Komsa and Pasquarello, Phys. Rev. Lett. 110, 095505, 2013), whose permittivity is the slab's own answer to a field in r²SCAN. With a hole the bands' fillings are held, with few or no empty bands, so VASP's warnings of too few bands and of their order are expected. The energy is minimised until a step gains under 3 meV, or for at most 16 steps (twice, if those still gain over 30), in PBEsol from the ground state's orbitals, and then in each other functional from the last one's. That aims at the state which grows out of the ground state, though where the hole pulls an empty level down, electrons can drift into it. Charges are Bader's, from critic2, and count the hole's own. They're only a rough guide to a shift, since a hole makes its atom's basin swell, and the border between two atoms of one element moves easily. So a species' gain of Bader electrons overstates what the hole draws from the slab, most of all where its atom is bonded to the surface. A bond here is a distance within about 0.4 Å of the sum of two covalent radii. For H that is 0.3 Å, so a line's fragment may be named without an H that bridges to the surface.", "scale": "The calculation gives only differences, so each functional is made to match one measured line of each element, which no shift depends on: Al 2p3/2 at 72.7 eV from the Fermi level in aluminium (as given by Preobrajenski et al., 2021), with HSE06 made to match r²SCAN on AlCl3 gas instead; C 1s at 290.84 eV in CH4 gas (as given by Wang and Chong, 2025); O 1s at 539.9 eV in H2O gas (as given by Ozaki et al., 2016); Si 2p3/2 at 107.1 eV in SiH4 gas (our estimate from the 107.3 eV that Ozaki et al., 2016 give for Si 2p, which we take for the doublet's centre). ", "known_errors": "Our lab check was on OH, water and small molecules on oxides, half of them on TiO₂. r²SCAN missed 14 measured shifts between two lines of one element in one sample by 0.30 eV on average, or 11% of their mean size (HSE06 by 0.31 eV and PBEsol by 0.29 eV), and by 1.1 at most, and had the right sign in 14 of the 14 of 0.2 eV or more. It missed 4 distances between lines of unlike elements by 0.34 eV on average, or 0.16% (HSE06 by 0.26 eV and PBEsol by 0.53 eV), and by 0.5 at most. That met our own marks. It had no case like this one, with such a species on this sort of substrate, so these values' errors may be larger. The scale of Al is set in a metallic crystal, and carries over to other materials less well. On such scales r²SCAN's binding energies of gases were off from measurements by -0.1 to +0.1 eV for Sn, -1.2 to -0.3 eV for Ti, -1.1 to -0.3 eV for Cr, +0.3 to +0.4 eV for Fe and +0.2 to +0.9 eV for Co (at most 0.3%), and no other element was tested. A distance between such a line and another element's has that error too, and shifts between like compounds should be surer. On the molecules by which we chose the PAW files, r²SCAN's shifts differed on average from those of all-electron PySCF, whose whole core relaxes, by 0.15 eV for Al (6%; 6 molecules; 0.09 eV in the final-state part alone), 0.05 eV for C (1%; 10 molecules; 0.03 eV in the final-state part alone), 0.03 eV for O (2%; 8 molecules; 0.05 eV in the final-state part alone) and 0.18 eV for Si (7%; 6 molecules; 0.11 eV in the final-state part alone). In tests on a few insulators and semiconductors, a line moved by 0.03 eV on average and 0.16 at most with the holes twice as far apart, at the same coverage (21 holes, in PBEsol); by 0.03 eV on average and 0.10 at most with a thicker slab (9 holes, in PBEsol); by 0.01 eV on average and 0.08 at most with a finer k-mesh (15 holes, in PBEsol); by 0.03 eV on average and 0.13 at most with a cutoff of 600 eV and exact projectors (9 holes, in r²SCAN). Between our thin slabs of one compound, the distance of the substrate's own lines from each other varies by up to about 0.4 eV (0.7 in SrTiO₃). No shift of a surface species from a free molecule was checked against measurements, and such a one also has the error of the face's vacuum level. The lines are for this coverage, and include the field of the species in the other cells. In three PBEsol tests outside metals, a quarter of the coverage moved a line by 0.14 to 0.37 eV, or 14 to 27% of the species' change to the vacuum level. A line also depends on its structure: bonds 0.02 Å shorter moved one molecule's Hf 4f by 0.22 eV.", "substrate": {"about": "Its own lines are of a hole on one atom near the clean slab's middle, which is only 5 Å under its outermost atoms, moved by their initial-state shifts to the mean of that element's atoms there.", "binding_energy_eV": {"Si 2p3/2": {"r²SCAN": 108.86, "HSE06": 108.91, "PBEsol": 108.59}, "O 1s": {"r²SCAN": 538.2, "HSE06": 538.17, "PBEsol": 538.16}}, "standard_deviation_of_those_atoms'_levels_in_r²SCAN_eV": {"Si": 0.18, "O": 0.16}, "electronic_permittivity_in_the_slab's_middle_in_r²SCAN": 2.3, "change_of_the_vacuum_level_from_the_clean_face's_in_r²SCAN_eV": -0.34}, "lines": [{"line": "Al 2p3/2", "atom": "Al1", "which_is": "Al in C2H5Al, bonded to C, and to 2 O of the surface", "atoms_like_it_with_itself": 1, "bond_lengths_ang": {"C": [1.93], "surface O": [1.69, 1.7]}, "height_over_the_clean_face's_outermost_heavy_atom_ang": 0.5, "binding_energy_eV": {"r²SCAN": 80.57, "HSE06": 80.58, "PBEsol": 80.45}, "shifts": [{"from": "free AlEt3's Al bonded to 3 C", "eV": {"r²SCAN": 1.66, "HSE06": 1.71, "PBEsol": 1.57}, "initial-state_part_in_r²SCAN_eV": 1.88, "final-state_part_in_r²SCAN_eV": -0.22}], "in_r²SCAN": {"bader_charge_without_and_with_the_hole_e": [2.36, 2.59], "species'_gain_of_bader_electrons_with_the_hole": 0.33, "correction_for_the_hole's_images_already_included_eV": 2.45}}, {"line": "C 1s", "atom": "C2", "which_is": "C in C2H5Al, bonded to 2 H, C and Al", "atoms_like_it_with_itself": 1, "bond_lengths_ang": {"H": [1.1, 1.1], "C": [1.54], "Al": [1.93]}, "height_over_the_clean_face's_outermost_heavy_atom_ang": 2.1, "binding_energy_eV": {"r²SCAN": 290.07, "HSE06": 290.15, "PBEsol": 290.2}, "shifts": [{"from": "free AlEt3's C bonded to 2 H, C and Al", "eV": {"r²SCAN": 0.71, "HSE06": 0.76, "PBEsol": 0.72}, "initial-state_part_in_r²SCAN_eV": 1.1, "final-state_part_in_r²SCAN_eV": -0.39}], "in_r²SCAN": {"bader_charge_without_and_with_the_hole_e": [-0.7, -1.36], "species'_gain_of_bader_electrons_with_the_hole": 0.11, "correction_for_the_hole's_images_already_included_eV": 2.59}}, {"line": "C 1s", "atom": "C3", "which_is": "C in C2H5Al, bonded to 3 H and C", "atoms_like_it_with_itself": 1, "bond_lengths_ang": {"H": [1.09, 1.09, 1.09], "C": [1.54]}, "height_over_the_clean_face's_outermost_heavy_atom_ang": 2.5, "binding_energy_eV": {"r²SCAN": 290.52, "HSE06": 290.57, "PBEsol": 290.54}, "shifts": [{"from": "free AlEt3's C bonded to 3 H and C", "eV": {"r²SCAN": 0.18, "HSE06": 0.21, "PBEsol": 0.18}, "initial-state_part_in_r²SCAN_eV": 0.59, "final-state_part_in_r²SCAN_eV": -0.41}], "in_r²SCAN": {"bader_charge_without_and_with_the_hole_e": [0.05, -1.09], "species'_gain_of_bader_electrons_with_the_hole": 0.07, "correction_for_the_hole's_images_already_included_eV": 2.63}}, {"line": "O 1s", "atom": "O4", "which_is": "surface O bonded to Si, and to Al of the species", "atoms_like_it_with_itself": 2, "bond_lengths_ang": {"Si": [1.59], "species Al": [1.69]}, "height_over_the_clean_face's_outermost_heavy_atom_ang": 0.0, "binding_energy_eV": {"r²SCAN": 537.64, "HSE06": 537.62, "PBEsol": 537.67}, "shifts": [{"from": "the substrate's own line", "eV": {"r²SCAN": -0.56, "HSE06": -0.55, "PBEsol": -0.49}, "initial-state_part_in_r²SCAN_eV": -0.65, "final-state_part_in_r²SCAN_eV": 0.09}], "in_r²SCAN": {"bader_charge_without_and_with_the_hole_e": [-1.62, -0.88], "range_of_the_like_atoms'_initial-state_shifts_from_this_one_eV": [0.0, 0.16], "correction_for_the_hole's_images_already_included_eV": 2.36}}], "agreement_of_the_functionals": {"shifts_whose_sign_they_agree_on": 4, "shifts_whose_sign_they_disagree_on": 0, "their_mean_span": "0.07 eV, or 9% of the shifts' mean size"}, "clean_face's_top_atoms'_binding_energies_in_r²SCAN_eV": ["O bonded to H and Si, 0.0 Å deep: 537.80", "O bonded to H and Si, 0.4 Å deep: 538.92", "O bonded to 2 Si, 2.8 Å deep: 538.15"], "structure": {"about": "In Å, with z along the outward normal. The atoms with lines are numbered, and the rest of the species and the slab's nearest atoms follow.", "cell_ang": [[12.048, 0.0, 0.0], [-0.184, 12.041, 0.0], [0.0, 0.0, 24.0]], "atoms": ["Al1 0.00 0.00 0.00", "C2 -0.86 0.69 1.59", "C3 -0.42 2.09 2.02", "O4 -0.02 -1.62 -0.48", "H -0.93 2.40 2.94", "H 0.65 2.13 2.22", "H -0.63 2.83 1.25", "H -1.94 0.67 1.41", "H -0.70 -0.04 2.39", "Si 0.11 -2.50 -1.80", "O 1.03 0.88 -1.04", "O -1.05 -3.62 -1.79", "O -0.13 -1.56 -3.13", "O 1.50 -3.36 -1.81", "O -0.18 3.16 -1.35", "Si 0.95 2.19 -1.97", "H -0.24 4.10 -1.57", "H 2.99 0.64 -0.74"]}, "run_times": ["the ground state of a slab in VASP, in PBEsol and then r²SCAN and then HSE06, with its answer to a field (107 atoms): 914 s on 16 vCPUs (AMD EPYC).", "a core hole of a slab in VASP, in PBEsol and then r²SCAN and then HSE06, 4 runs (107 atoms): 676 to 977 s each on 16 vCPUs (AMD EPYC, Intel Xeon)."]}